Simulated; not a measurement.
{"formula": "BaZn2In2", "space_group": "I4/mmm", "property": "plasma frequency and Fermi velocity", "method": {"name": "r²SCAN", "program": "The DFT code and BoltzTraP2 26.3.1", "known_error": "In our tests on 28 metals, its plasma frequencies missed the measured ones by 13% in the median and were mostly too high, most of all in the magnets Fe and FeSn, at 1.7 and 2.6 times the measured."}, "notes": ["BoltzTraP2 interpolated the bands from 153 irreducible k-points. The sums over the Fermi surface are at 300 K, without spin–orbit coupling. The plasma frequency is Drude's, unscreened. All electrons are taken to have one mean free path λ, which isn't calculated. Correlations that make electrons heavier are left out.", "The remaining notes are on the crystal's structure and ground state.", "Another structure of this formula, one from OQMD in space group I4/mmm too but with its atoms arranged differently, lies 32 meV per atom below the crystal."], "structure": {"cell": {"a": 4.743, "c": 11.498}, "sites": [["Ba", "2a", 0, 0, 0], ["Zn", "4d", 0, 0.5, 0.25], ["In", "4e", 0, 0, 0.3718]], "relaxed_in": "r²SCAN", "starting_structure": "a calculated one from the Open Quantum Materials Database"}, "values": {"plasma_frequency_eV": 5.32, "rms_fermi_velocity_1e5_m_per_s": 8.41, "resistivity_times_mean_free_path_1e-16_ohm_m2": 15.1, "lowest_plasma_frequency_eV": 5.08, "highest_plasma_frequency_eV": 5.43, "resistivity_times_mean_free_path_along_best_axis_1e-16_ohm_m2": 14.1, "resistivity_times_mean_free_path_along_worst_axis_1e-16_ohm_m2": 17.7}, "ground_state": {"method": "r²SCAN", "program": "dft", "energy_above_hull_meV_per_atom": 68, "magnetic_order": "none"}, "notes_on_the_results": {"notes": ["The plasma frequency is 5.43 eV in the ab plane and 5.08 along c, with a root mean square of 5.32. On their own k-mesh, these sums have 0.40 states per eV and atom at the Fermi level.", "The resistivity times λ is 14.1 × 10⁻¹⁶ Ω m² in the ab plane and 17.7 along c, with a harmonic mean of 15.1."]}, "run_times": {"this_property": ["r²SCAN single point with band energies, 3 runs (5 atoms, 400 k-points): from 12 s (bands at 65 k-points) to 35 s (bands at 320 k-points) on 4 vCPUs (Intel Xeon), summing to 70 s.", "BoltzTraP2, band interpolation and Boltzmann transport, 2 runs (5 atoms, 3 bands): 7 s (65 irreducible k-points) and 7 s (153 irreducible k-points) on 4 vCPUs (Intel Xeon).", "Together these used 5.6 vCPU-minutes."]}}